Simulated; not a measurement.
{"formula": "Ta6O13(TeO3)2", "space_group": "P6_3/m", "property": "electric field gradients and quadrupole couplings", "method": {"name": "r²SCAN+rVV10", "program": "dft", "known_error": "In our tests on 74 crystals, 83 quadrupole couplings of various elements lay typically 10% from the measured ones, and within 25% four times in five, though small ones can be far off."}, "notes": ["The gradients are for atoms at rest. Vzz is the tensor's principal value of largest size. A coupling is the size of eQVzz/h, for the isotope's tabulated quadrupole moment Q (Stone, IAEA, INDC(NDS)-0833, 2021). A site's number counts its element's sites in the structure's order.", "Spin–orbit coupling is left out, which can move the gradients at and beside Ta and Te. In our tests it moved some heavy elements' by next to nothing, and Bi's in Bi₂Se₃ by over half.", "The remaining notes are on the crystal's structure and ground state.", "In a wide-gap oxide of Ti, V, Nb, Ta, Mo or W, the gap in r²SCAN+rVV10 is typically 0 to 15% below the measured edge of absorption, by our tests."], "structure": {"cell": {"a": 6.228, "c": 20.575}, "sites": [["Ta", "12i", 0.0015, 0.3615, 0.1588], ["Te", "4f", "1/3", "2/3", 0.5123], ["O", "4f", "1/3", "2/3", 0.1384], ["O", "4f", "1/3", "2/3", 0.6672], ["O", "6h", 0.036, 0.415, 0.25], ["O", "12i", 0.0007, 0.7536, 0.1567], ["O", "12i", 0.057, 0.6324, 0.561]], "relaxed_in": "r²SCAN+rVV10", "starting_structure": "a guess, made by putting other elements into another crystal's structure, and relaxing or resizing it with learned potentials"}, "values": {"sites": {"Ta": {"Vzz_1e21_V_per_m2": 29.2, "asymmetry": 0.62, "isotope": "181Ta", "quadrupole_coupling_size_MHz": 2241, "highest_NQR_line_MHz": 460}, "Te": {"Vzz_1e21_V_per_m2": -47.9, "asymmetry": 0.0}, "O1": {"Vzz_1e21_V_per_m2": -1.38, "asymmetry": 0.0, "Vzz_axis": "along c", "isotope": "17O", "quadrupole_coupling_size_MHz": 0.855, "highest_NQR_line_MHz": 0.256}, "O2": {"Vzz_1e21_V_per_m2": -2.53, "asymmetry": 0.0, "Vzz_axis": "along c", "isotope": "17O", "quadrupole_coupling_size_MHz": 1.56, "highest_NQR_line_MHz": 0.469}, "O3": {"Vzz_1e21_V_per_m2": -2.65, "asymmetry": 0.77, "Vzz_axis": "at right angles to c", "isotope": "17O", "quadrupole_coupling_size_MHz": 1.64, "highest_NQR_line_MHz": 0.451}, "O4": {"Vzz_1e21_V_per_m2": 2.7, "asymmetry": 0.43, "Vzz_axis": "at 14° to its shortest bond (to Ta)", "isotope": "17O", "quadrupole_coupling_size_MHz": 1.67, "highest_NQR_line_MHz": 0.484}, "O5": {"Vzz_1e21_V_per_m2": 9.22, "asymmetry": 0.29, "Vzz_axis": "towards a neighbouring Te", "isotope": "17O", "quadrupole_coupling_size_MHz": 5.71, "highest_NQR_line_MHz": 1.68}}}, "ground_state": {"method": "r²SCAN+rVV10", "program": "dft", "energy_above_hull_meV_per_atom": 0, "magnetic_order": "none"}, "notes_on_the_results": {"notes": ["By Löwdin's projections, O3's p orbital along the axis of Vzz holds 1.67 electrons, and the two across it 1.61 each on average; O4's p orbital along the axis of Vzz holds 1.59 electrons, and the two across it 1.68 each on average; O5's p orbital along the axis of Vzz holds 1.51 electrons, and the two across it 1.77 each on average. These counts move charge from anions to cations, so they compare only between sites with like neighbours, and to about 0.03 electron. In our tests such counts followed large changes of a gradient, but not always those of about 10%."]}, "run_times": {"this_property": ["r²SCAN+rVV10 single point with electric field gradients (54 atoms, 72 k-points): 25 s on 16 vCPUs (AMD EPYC).", "r²SCAN+rVV10 single point (54 atoms, 72 k-points): 71 s on 16 vCPUs (Intel Xeon).", "Together these used 26 vCPU-minutes."]}}